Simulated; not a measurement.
{"formula": "CsNaReH9", "space_group": "Pnma", "property": "spin–orbit splittings at the band edges", "method": {"name": "r²SCAN with spin–orbit coupling", "program": "dft", "known_error": "In our tests on 11 semiconductors with no atom heavier than tellurium, r²SCAN's split-off energies were typically 5% under the measured ones (in Carrier and Wei, arXiv:cond-mat/0403409), while its gaps are usually too narrow, and its spin splittings have had only one test against measurement (Sakano et al., arXiv:1205.3005)."}, "notes": ["The bands, and so the gap, were made self-consistent with spin–orbit coupling, with no atom moved.", "The crystal has an inversion, which with time reversal keeps every level twofold, so no band's spins are split.", "The remaining notes are on the crystal's structure and ground state.", "The gap in r²SCAN is typically 20 to 30% too narrow, by our tests.", "With spin–orbit coupling a gap in r²SCAN is usually too narrow, so it needn't be nearer the real one than the gap without."], "values": {"r²SCAN_gap_without_the_coupling_eV": 5.51, "r²SCAN_gap_with_the_coupling_eV": 5.37, "valence_top_at": "Γ", "conduction_bottom_at": "Γ", "valence_spin_splitting_meV": 0, "valence_spin_splitting_coefficient_α_eV_Å": 0, "conduction_spin_splitting_meV": 0, "conduction_spin_splitting_coefficient_α_eV_Å": 0}, "structure": {"cell": {"a": 9.882, "b": 5.804, "c": 9.981}, "sites": [["Cs", "4c", 0.0074, 0.25, 0.1691], ["Na", "4c", 0.1337, 0.25, 0.5769], ["Re", "4c", 0.2926, 0.25, 0.8844], ["H", "4c", 0.1251, 0.25, 0.8606], ["H", "4c", 0.3454, 0.25, 0.0439], ["H", "4c", 0.3987, 0.25, 0.755], ["H", "8d", 0.0856, 0.5466, 0.4047], ["H", "8d", 0.217, 0.0366, 0.9732], ["H", "8d", 0.2498, 0.0457, 0.7705]], "relaxed_in": "r²SCAN", "starting_structure": "a guess, made by putting other elements into another crystal's structure, and relaxing or resizing it with learned potentials"}, "ground_state": {"method": "r²SCAN", "program": "dft", "energy_above_hull_meV_per_atom": 0, "magnetic_order": "none"}, "notes_on_the_results": {"notes": ["Without the coupling, neither edge is a threefold level that lies clear of the other bands, so no split-off energy is given."]}, "run_times": {"this_property": ["r²SCAN+SOC single point with band energies (48 atoms, 16 k-points, with a search for the band edges over many further k-points): 19 s on 16 vCPUs (Intel Xeon)."]}}